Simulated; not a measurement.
{"formula": "C8H5ClIN3", "space_group": "Pna2_1", "property": "electric field gradients and quadrupole couplings", "method": {"name": "r²SCAN+rVV10", "program": "dft", "known_error": "In our tests on 74 crystals, 83 quadrupole couplings of various elements lay typically 10% from the measured ones, and within 25% four times in five, though small ones can be far off."}, "notes": ["The gradients are for atoms at rest. Vzz is the tensor's principal value of largest size. A coupling is the size of eQVzz/h, for the isotope's tabulated quadrupole moment Q (Stone, IAEA, INDC(NDS)-0833, 2021). A site's number counts its element's sites in the structure's order.", "Spin–orbit coupling is left out, which can move the gradients at and beside I. In our tests it moved some heavy elements' by next to nothing, and Bi's in Bi₂Se₃ by over half.", "Our tests had no ²H, and no ¹⁴N in a molecule. Where water or a CH₃, NH₃ or NH₄ group turns, a measured coupling is an average, and can be far smaller.", "The remaining notes are on the crystal's structure and ground state.", "In a crystal of molecules, the gap in r²SCAN+rVV10 was typically 35 to 45% narrower than by G₀W₀ in our tests."], "structure": {"cell": {"a": 17.055, "b": 4.145, "c": 13.16}, "sites": [["C", "4a", 0.0227, 0.0429, 0], ["C", "4a", 0.049, 0.118, 0.098], ["C", "4a", 0.1818, 0.5368, 0.9498], ["C", "4a", 0.1927, 0.5512, 0.845], ["C", "4a", 0.1918, 0.3806, 0.3721], ["C", "4a", 0.2055, 0.365, 0.476], ["C", "4a", 0.2318, 0.6959, 0.0165], ["C", "4a", 0.2438, 0.2233, 0.3074], ["H", "4a", 0.0257, 0.1066, 0.4761], ["H", "4a", 0.1423, 0.5142, 0.3423], ["H", "4a", 0.1531, 0.426, 0.7945], ["H", "4a", 0.2224, 0.6837, 0.0976], ["H", "4a", 0.2338, 0.2333, 0.2261], ["N", "4a", 0.0684, 0.1942, 0.9337], ["N", "4a", 0.1108, 0.313, 0.0911], ["N", "4a", 0.12, 0.352, 0.991], ["I", "4a", 0.0008, 0.9729, 0.2342], ["Cl", "4a", 0.1421, 0.5568, 0.5598]], "relaxed_in": "r²SCAN+rVV10", "starting_structure": "a measured one from the Crystallography Open Database"}, "values": {"sites": {"C1": {"Vzz_1e21_V_per_m2": -1.89, "asymmetry": 0.68}, "C2": {"Vzz_1e21_V_per_m2": -1.22, "asymmetry": 0.15}, "C3": {"Vzz_1e21_V_per_m2": -3.11, "asymmetry": 0.4}, "C4": {"Vzz_1e21_V_per_m2": 2.48, "asymmetry": 0.38}, "C5": {"Vzz_1e21_V_per_m2": 2.48, "asymmetry": 0.27}, "C6": {"Vzz_1e21_V_per_m2": -3.5, "asymmetry": 0.67}, "C7": {"Vzz_1e21_V_per_m2": 2.01, "asymmetry": 0.27}, "C8": {"Vzz_1e21_V_per_m2": 3.09, "asymmetry": 0.03}, "H1": {"Vzz_1e21_V_per_m2": 2.92, "asymmetry": 0.08, "isotope": "2H", "quadrupole_coupling_size_MHz": 0.202, "highest_NQR_line_MHz": 0.155}, "H2": {"Vzz_1e21_V_per_m2": 2.85, "asymmetry": 0.07, "isotope": "2H", "quadrupole_coupling_size_MHz": 0.197, "highest_NQR_line_MHz": 0.151}, "H3": {"Vzz_1e21_V_per_m2": 2.88, "asymmetry": 0.06, "isotope": "2H", "quadrupole_coupling_size_MHz": 0.199, "highest_NQR_line_MHz": 0.152}, "H4": {"Vzz_1e21_V_per_m2": 2.9, "asymmetry": 0.06, "isotope": "2H", "quadrupole_coupling_size_MHz": 0.2, "highest_NQR_line_MHz": 0.153}, "H5": {"Vzz_1e21_V_per_m2": 2.85, "asymmetry": 0.05, "isotope": "2H", "quadrupole_coupling_size_MHz": 0.197, "highest_NQR_line_MHz": 0.15}, "N1": {"Vzz_1e21_V_per_m2": -9.02, "asymmetry": 0.59, "isotope": "14N", "quadrupole_coupling_size_MHz": 4.46, "highest_NQR_line_MHz": 4.0}, "N2": {"Vzz_1e21_V_per_m2": -9.09, "asymmetry": 0.67, "isotope": "14N", "quadrupole_coupling_size_MHz": 4.49, "highest_NQR_line_MHz": 4.13}, "N3": {"Vzz_1e21_V_per_m2": -7.21, "asymmetry": 0.54, "isotope": "14N", "quadrupole_coupling_size_MHz": 3.56, "highest_NQR_line_MHz": 3.15}, "I": {"Vzz_1e21_V_per_m2": 122, "asymmetry": 0.08, "isotope": "127I", "quadrupole_coupling_size_MHz": 2027, "highest_NQR_line_MHz": 607}, "Cl": {"Vzz_1e21_V_per_m2": 35.0, "asymmetry": 0.11, "Vzz_axis": "towards a neighbouring C", "isotope": "35Cl", "quadrupole_coupling_size_MHz": 69.1, "highest_NQR_line_MHz": 34.6}}}, "ground_state": {"method": "r²SCAN+rVV10", "program": "dft", "energy_above_hull_meV_per_atom": 386, "magnetic_order": "none"}, "notes_on_the_results": {"notes": ["Among the atoms of Cl, Vzz lies along 4 different directions.", "By Löwdin's projections, Cl's p orbital along the axis of Vzz holds 1.28 electrons, and the two across it 1.94 each on average. These counts move charge from anions to cations, so they compare only between sites with like neighbours, and to about 0.03 electron. In our tests such counts followed large changes of a gradient, but not always those of about 10%."]}, "run_times": {"this_property": ["r²SCAN+rVV10 single point with electric field gradients (72 atoms, 60 k-points): 24 s on 16 vCPUs (AMD EPYC).", "r²SCAN+rVV10 single point (72 atoms, 60 k-points): 1.7 min on 16 vCPUs (Intel Xeon).", "Together these used 33 vCPU-minutes."]}}